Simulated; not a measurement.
{"formula": "La2CuTe4", "space_group": "P2_1/m", "property": "electric field gradients and quadrupole couplings", "method": {"name": "r²SCAN+rVV10", "program": "dft", "known_error": "In our tests on 74 crystals, 83 quadrupole couplings of various elements lay typically 10% from the measured ones, and within 25% four times in five, though small ones can be far off."}, "notes": ["The gradients are for atoms at rest. Vzz is the tensor's principal value of largest size. A coupling is the size of eQVzz/h, for the isotope's tabulated quadrupole moment Q (Stone, IAEA, INDC(NDS)-0833, 2021). A site's number counts its element's sites in the structure's order.", "Spin–orbit coupling is left out, which can move the gradients at and beside Te. In our tests it moved some heavy elements' by next to nothing, and Bi's in Bi₂Se₃ by over half."], "structure": {"cell": {"a": 7.642, "b": 6.448, "c": 8.95, "beta": 107.04}, "sites": [["La", "2e", 0.2337, 0.25, 0.4356], ["La", "2e", 0.2394, 0.25, 0.9323], ["Cu", "2e", 0.7649, 0.25, 0.3155], ["Te", "2e", 0.9188, 0.25, 0.6083], ["Te", "2e", 0.9223, 0.25, 0.1023], ["Te", "4f", 0.4911, 0.5052, 0.2471]], "relaxed_in": "r²SCAN+rVV10", "starting_structure": "a calculated one from the Alexandria database"}, "values": {"sites": {"La1": {"Vzz_1e21_V_per_m2": 3.16, "asymmetry": 0.53, "isotope": "139La", "quadrupole_coupling_size_MHz": 15.7, "highest_NQR_line_MHz": 3.27}, "La2": {"Vzz_1e21_V_per_m2": -2.25, "asymmetry": 0.16, "isotope": "139La", "quadrupole_coupling_size_MHz": 11.2, "highest_NQR_line_MHz": 2.39}, "Cu": {"Vzz_1e21_V_per_m2": 2.68, "asymmetry": 0.68, "Vzz_axis": "along b", "isotope": "63Cu", "quadrupole_coupling_size_MHz": 14.2, "highest_NQR_line_MHz": 7.65}, "Te1": {"Vzz_1e21_V_per_m2": 9.86, "asymmetry": 0.5}, "Te2": {"Vzz_1e21_V_per_m2": 9.62, "asymmetry": 0.69}, "Te3": {"Vzz_1e21_V_per_m2": 30.2, "asymmetry": 0.29}}}, "ground_state": {"method": "r²SCAN+rVV10", "program": "dft", "energy_above_hull_meV_per_atom": 34, "magnetic_order": "none"}, "notes_on_the_results": {"notes": ["By Löwdin's projections, Cu's d orbitals hold 9.79 electrons, and dxy + dx²−y² − (dxz + dyz)/2 − dz² is −0.01, with z along the axis of Vzz. These counts move charge from anions to cations, so they compare only between sites with like neighbours, and to about 0.03 electron. A positive imbalance makes Vzz more positive, but uneven p orbitals, which aren't counted, often outweigh it.", "At La1, La2, Te1, Te2 and Te3, a coarser mesh of k-points may change the gradient by up to a quarter, or by 0.04 × 10²¹ V/m² where it is small."]}, "run_times": {"this_property": ["r²SCAN+rVV10 single point with electric field gradients, 2 runs (14 atoms): 24 s (420 k-points) and 42 s (200 k-points) on 16 vCPUs.", "r²SCAN+rVV10 single point (14 atoms, 200 k-points): 66 s on 16 vCPUs (Intel Xeon).", "Together these used 35 vCPU-minutes."]}}